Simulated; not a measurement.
{"formula": "Be", "space_group": "P6_3/mmc", "property": "Bader charges", "method": {"name": "r²SCAN, with Bader's analysis of the density", "program": "our DFT code", "known_error": "In our tests on over 100 crystals, our DFT code's and VASP's mean charges of an element differed by 0.01 e in the median, and by about 0.3 e at most, in perchlorates, where our DFT code's match a calculation with all the electrons."}, "notes": ["A Bader charge is not an oxidation state: in a salt it's usually smaller, and in an alloy it also counts how the atoms share the space.", "Our own script averages the atoms' charges, and gives any maximum of the density on a bond between two like atoms of a non-metal or metalloid to those atoms.", "Electrons between the atoms, as in an electride, count as an atom's unless the density has a maximum there."], "caution": "The crystal's structure or ground state is in some doubt; see the notes after the results.", "structure": {"cell": {"a": 2.261, "c": 3.571}, "sites": [["Be", "2c", "1/3", "2/3", 0.25]], "relaxed_in": "r²SCAN", "starting_structure": "a measured one from the Crystallography Open Database"}, "values": {"mean_charges_e": {"Be": 1.27}, "mean_basin_volumes_Å3": {"Be": 3.1}, "electrons_outside_the_atoms_per_formula_unit": 1.27}, "ground_state": {"method": "r²SCAN", "program": "our DFT code", "energy_above_hull_meV_per_atom": 0, "magnetic_order": "none"}, "notes_on_the_results": {"notes": ["The density has maxima away from the nuclei, whose 1.27 electrons per formula unit belong to no atom.", "The basins leave out 61% of the cell, where the density is under 0.001 electrons per bohr³ or belongs to no atom.", "The remaining notes are on the crystal's structure and ground state.", "Learned potentials relaxed some other structures of this formula and put them higher, and DFT didn't calculate them, so one may still be lower."]}, "run_times": {"this_property": ["Our DFT code, r²SCAN single point with Bader charges (2 atoms, 15,979 k-points): 3 s on 4 vCPUs (AMD EPYC)."]}}